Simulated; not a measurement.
{"formula": "ScSeI", "space_group": "Pmmn", "property": "band gap", "method": {"name": "HSE06, without phonons or spin–orbit coupling, but for the values that name the coupling", "program": "dft", "known_error": "In our tests on 150 semiconductors to which it gave 1 to 4 eV, HSE06 missed the measured gap by 0.3 eV on average, and was up to about 1 eV too narrow in ionic ones."}, "notes": ["The change that spin–orbit coupling makes to the gap is from HSE06 made self-consistent with it.", "In our tests on 16 gaps under 4 eV, HSE06 with the coupling was 0.2 eV narrower than measured on average, and it can be 1 eV narrower in an ionic crystal.", "Coordinates of k are in the reciprocal axes of the conventional cell."], "structure": {"origin_choice": 2, "cell": {"a": 3.962, "b": 5.349, "c": 8.718}, "sites": [["Sc", "2a", 0.25, 0.25, 0.1176], ["Se", "2b", 0.25, 0.75, 0.0927], ["I", "2b", 0.25, 0.75, 0.6427]], "relaxed_in": "r²SCAN+rVV10", "starting_structure": "a calculated one, made by putting other elements into a structure from the Materials Project or the Crystallography Open Database and relaxing it with the learned potential PET-OMat"}, "values": {"band_gap_eV": 2.27, "gap_type": "indirect", "valence_top_at": "Γ", "conduction_bottom_at": "zone-boundary point k = (0.5, 0, 0)", "least_direct_gap_eV": 2.34, "least_direct_gap_at": "Γ", "band_gap_with_spin_orbit_eV": 2.06, "least_direct_gap_with_spin_orbit_eV": 2.13}, "ground_state": {"method": "r²SCAN+rVV10", "program": "dft", "energy_above_hull_meV_per_atom": 0, "band_gap_eV": 1.69, "band_gap_with_spin_orbit_eV": 1.5, "magnetic_order": "none"}, "run_times": {"this_property": ["HSE06 single point with band energies, 2 runs (6 atoms): 15 s (30 k-points, bands at 1 k-point) and 22 s (64 k-points, bands at 2 k-points) on 16 vCPUs (Intel Xeon).", "HSE06+SOC single point with band energies (6 atoms, 30 k-points, bands at 1 k-point): 83 s on 16 vCPUs (Intel Xeon).", "Together these used 32 vCPU-minutes."]}}